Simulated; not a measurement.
{"material": "amorphous Hf₇₄Al₂₆ oxynitride with 34% N", "nominal_atomic_percent": {"Al": 10.01, "Hf": 28.48, "N": 20.91, "O": 40.6}, "how_its_cells_were_made": "The learned potential PET-MAD-S 1.6 cooled 6 melts of about 100 atoms (starting temperature 4200 to 4500 K) at 93 to 98 K/ps, with its pressure corrected to DFT's, to 45% of their starting temperature, and then to 300 K in a few ps. VASP, in r²SCAN+rVV10 without spin, then relaxed each glass's atoms and volume at 0 K. Springs kept the hot anions from pairing. So fast a quench leaves more disorder than a real glass has, and the composition may really crystallise or unmix.", "cell": "Number 2 of 6. One cell's values scatter about the glass's.", "atoms_in_the_cell": {"Al": 10, "Hf": 30, "N": 22, "O": 42}, "structure": {"method": "A learned potential's quench, last relaxed in r²SCAN+rVV10 by our DFT code.", "cubic_cell_side_angstrom": 10.895, "positions_angstrom": {"Al": [[6.9, 3.41, 6.75], [1.16, 8.62, 7.13], [1.49, 0.55, 6.02], [7.52, 3.09, 4.12], [3.22, 2.85, 0.2], [1.73, 4.52, 1.91], [4.73, 1.92, 4.93], [6.03, 3.65, 10.58], [0.94, 2.25, 8.41], [9.48, 7.55, 8.23]], "Hf": [[9.84, 1.48, 4.79], [5.51, 9.12, 8.94], [1.52, 4.3, 4.99], [9.73, 10.63, 8.06], [0.37, 1.58, 0.29], [9.03, 5.71, 5.38], [6.12, 6.79, 5.01], [3.93, 2.93, 7.94], [5.31, 0.72, 0.27], [9.09, 7.52, 2.74], [1.7, 1.82, 3.33], [3.57, 9.58, 4.67], [6.69, 5.97, 8.38], [2.28, 0.05, 9.37], [4.57, 3.9, 2.66], [8.94, 2.67, 9.23], [3.75, 6.34, 7.23], [6.86, 0.39, 6.44], [9.15, 9.2, 5.33], [9.64, 4.39, 2.23], [8.32, 1.59, 1.24], [6.42, 9.9, 2.99], [3.15, 9.22, 1.06], [8.24, 9.14, 0.03], [3.79, 6.12, 10.49], [0.37, 6.95, 0.04], [0.84, 5.35, 8.0], [10.84, 9.9, 1.88], [3.65, 6.88, 3.2], [6.43, 6.24, 1.36]], "N": [[5.86, 5.5, 10.32], [7.27, 8.36, 1.81], [1.95, 2.17, 9.94], [10.48, 0.03, 6.1], [1.55, 10.6, 0.59], [2.66, 8.74, 3.02], [9.37, 10.86, 0.74], [5.4, 2.25, 6.67], [10.53, 1.2, 9.23], [9.68, 2.99, 0.43], [2.59, 5.21, 3.4], [10.61, 6.49, 9.15], [3.37, 4.58, 0.92], [4.03, 10.2, 10.07], [5.49, 5.8, 3.24], [8.11, 2.36, 5.71], [4.68, 2.56, 9.84], [0.78, 2.29, 5.19], [2.32, 1.38, 7.49], [10.04, 8.21, 0.96], [8.07, 7.45, 4.73], [10.09, 9.1, 3.57]], "O": [[3.85, 7.02, 5.28], [4.52, 7.34, 1.2], [8.43, 5.85, 1.45], [2.56, 5.27, 9.09], [0.48, 3.73, 3.17], [5.35, 8.56, 4.09], [10.88, 0.89, 2.9], [7.2, 2.23, 10.54], [2.25, 7.55, 0.11], [5.85, 2.8, 3.88], [5.44, 10.19, 7.34], [6.25, 4.0, 1.45], [10.69, 3.6, 8.26], [8.3, 4.6, 3.84], [4.21, 2.02, 1.5], [8.07, 9.77, 7.03], [10.17, 6.05, 3.6], [4.97, 4.8, 7.8], [4.76, 10.17, 1.78], [1.75, 2.69, 1.47], [7.54, 3.96, 8.37], [2.63, 4.42, 6.69], [2.23, 9.61, 6.19], [8.48, 6.39, 7.41], [9.34, 9.01, 9.22], [7.06, 7.78, 9.49], [5.12, 0.2, 4.7], [5.74, 7.19, 7.0], [6.68, 10.29, 10.25], [0.97, 9.69, 8.51], [0.37, 5.31, 1.12], [4.18, 7.5, 8.91], [6.95, 5.02, 5.91], [3.36, 2.85, 4.21], [0.05, 5.23, 6.04], [10.34, 8.24, 6.79], [6.67, 0.71, 1.9], [1.84, 7.04, 7.21], [8.75, 2.39, 3.03], [7.75, 10.61, 4.57], [2.46, 0.35, 4.42], [8.14, 1.14, 8.11]]}}, "density": {"method": "The volume that VASP's r²SCAN+rVV10 gave after the learned potential's quench.", "known_error": "It was 4% from the measured density (root mean square) in 45 oxide glasses and dense films.", "g_per_cm3": 8.48}, "thermal_conductivity": {"method": "Calculated by the harmonic theory of Allen and Feldman, in r²SCAN+rVV10 without spin, by our plane-wave PAW DFT code. That relaxed the cell's atoms again at its volume, to 0.003 eV/Å, and found its force constants by perturbation theory, at 500 eV and Γ. They were interpolated to 4×4×4 wavevectors, with the long-ranged forces of the Born charges. A mode's diffusivity sums its couplings to the others by the heat flux, and we gave that sum's delta function a Gaussian's standard deviation of 1.2 meV, which is four spacings of the lower half of the modes. The modes have Bose–Einstein statistics, and the structure is frozen at every temperature. Anharmonicity, the long free paths of sound waves, any electrons' heat and a film's interfaces are left out.", "known_error": "It usually reads low, and it failed its check on films. For about 55 bulk oxide glasses at room temperature, it gave a median 0.8 of the measured value, and 0.65 to 1.1 for eight in ten. About a quarter of those were measured as diffusivities, which we multiplied by our own heat capacities. For 19 oxide and nitride films the median was 0.8 too, but that range was 0.5 to 1.6, and it predicted the changes between one laboratory's films no better than assuming none. In–Zn and In–Ga–Zn oxides read 0.45 to 0.75, and no oxide of Hf or Zr could be checked. Other temperatures are nearly unchecked, and the cold values can be much lower still, as Si₃N₄'s was at 100 K.", "at_300_k_w_per_m_k": 0.786, "along_x_y_and_z_at_300_k_w_per_m_k": [0.797, 0.776, 0.784], "by_temperature_w_per_m_k": {"100 K": 0.374, "150 K": 0.517, "200 K": 0.633, "250 K": 0.72, "300 K": 0.786, "400 K": 0.869, "500 K": 0.917, "600 K": 0.947}}, "dielectric_response": {"method": "Perturbation theory in r²SCAN+rVV10 by our DFT code, on a shifted 2×2×2 mesh, with the ions' part from the harmonic modes at Γ. One soft mode can dominate that part in a cell.", "known_error": "These weren't themselves checked against measurements. In 356 oxide cells both constants were a median 2% above those of a method in VASP, whose static constant erred by about 25% against measured oxides. That one was 1.6 to 1.8 times too high for five of nine films with much La or Zr, and only 0.4 to 0.6 of the four highest measured constants, those of Nb₂O₅, SrTa₂O₆, LaLuO₃ and a bismuth borate.", "electronic_dielectric_constant": 4.97, "static_dielectric_constant": 21.1, "mean_born_charges_e": {"Al": 2.89, "Hf": 4.82, "N": -3.04, "O": -2.54}}, "run_times": ["r²SCAN+rVV10 relaxation, perturbation theory with a field and Allen–Feldman sums in our DFT code (104 atoms): 798 s on 16 vCPUs (AMD EPYC)."]}